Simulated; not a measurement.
{"formula": "La2Rh3Ir", "space_group": "R-3m", "property": "orbital make-up of the electronic states", "method": {"name": "r²SCAN, with Löwdin's projections of the states", "program": "our DFT code", "known_error": "In our tests on 61 crystals, our DFT code and VASP agreed within 0.05 eV on a centre and 1 point on a share nine times in ten, but another choice of orbitals often changes a share by 10 to 60% of itself, and typically moves a centre by 0.1 eV, or by 0.3 for an early metal's d and 0.7 for a metal's p."}, "notes": ["Our DFT code projects the states on free atoms' orbitals, made orthogonal by Löwdin's method, and our own script averages over energy, so counts and shares are approximate.", "A shell's centre is the mean energy of the middle 80% of its filled states, over all its element's atoms, and its marks are the means around their 10% and 90% points. Its count includes its share of the bonds, so a formally empty shell has one too.", "Energies are from the Fermi level, and states are counted down to −12 eV, or −17 for La 5d. A shell may have gaps between its marks, so its centre is a mean and needn't be a level. Weight in a distant band can pull a mark far out, and the centre too.", "Densities of states are of both spins, and are converged to about 5%, except beside narrow peaks and in dips. Those at the Fermi level are averaged over about 0.1 eV, so beside a steep edge they take in its tail.", "The rest of the states lies in shells that aren't named, such as most elements' outer s, or in no orbital, as between the atoms. Most metals' empty p shells aren't projected on, so their neighbours' counts and shares take in part of that weight.", "The d shell of La is wide enough to take in part of the neighbours' states, so its weight in the filled states and at the Fermi level can be too high.", "The f shell of La is empty in the free atom, so its count is mixed in from other states, and its weight in the filled states and at the Fermi level depends much on the projection.", "These states are calculated without spin–orbit coupling, which would split Ir 5d."], "values": {"filled_shells": {"La 5d": {"electrons_per_atom": 2.2, "centre_eV": -2.73, "lower_mark_eV": -4.7, "upper_mark_eV": -0.8}, "La 4f": {"electrons_per_atom": 0.3, "centre_eV": -1.85, "lower_mark_eV": -3.8, "upper_mark_eV": -0.5}, "Rh 4d": {"electrons_per_atom": 8.2, "centre_eV": -2.36, "lower_mark_eV": -4.2, "upper_mark_eV": -0.7}, "Ir 5d": {"electrons_per_atom": 7.9, "centre_eV": -2.54, "lower_mark_eV": -4.3, "upper_mark_eV": -0.6}}, "states_at_the_fermi_level_per_eV_per_atom": 0.39, "mean_states_per_eV_per_atom_in_ranges_from_the_fermi_level": {"−1.5 to 0 eV": 1.34, "−0.3 to 0 eV": 0.67, "0 to 0.3 eV": 0.38, "0 to 1.5 eV": 0.54}, "shares_at_the_fermi_level_percent": {"Rh 4d": 51, "Ir 5d": 20, "La 5d": 17, "La 4f": 3, "the rest": 9}, "states_at_the_fermi_level_per_eV_per_atom_of_its_element": {"La 5d": 0.2, "La 4f": 0.032, "Rh 4d": 0.4, "Ir 5d": 0.47}}, "structure": {"cell": {"a": 5.419, "c": 13.277}, "sites": [["La", "6c", 0, 0, 0.3748], ["Rh", "9d", 0.5, 0, 0.5], ["Ir", "3a", 0, 0, 0]], "relaxed_in": "r²SCAN", "starting_structure": "a calculated one from the Alexandria database"}, "ground_state": {"method": "r²SCAN", "program": "our DFT code", "energy_above_hull_meV_per_atom": 0, "magnetic_order": "none"}, "notes_on_the_results": {"notes": ["Within 1.5 eV of the Fermi level the density of states, per eV and atom and averaged over about 0.1 eV, is highest (2.92) at −1.00 eV. It stays above half of that from −1.28 to −0.83 eV. Within 1.5 eV of the Fermi level it is lowest (0.37) at +0.15 eV."]}, "run_times": {"this_property": ["Our DFT code, r²SCAN single point with density of states (6 atoms, 8×8×8 k-mesh, 15×15×15 k-mesh for the density of states): 13 s on 16 vCPUs (AMD EPYC)."]}}